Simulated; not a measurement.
{"formula": "ZnSnTeO6", "space_group": "P321", "property": "Seebeck coefficient against doping and temperature", "of": {"carriers": "electrons"}, "method": {"name": "Boltzmann equation at a constant relaxation time, on r²SCAN's bands with spin–orbit coupling", "program": "The DFT code and BoltzTraP2 26.3.1", "known_error": "In our only tests with gaps over 1 eV in r²SCAN, on three oxides and TiCoSb, whose gaps reach 2.2 eV, it fell short of all 14 measured coefficients, typically by a third."}, "notes": ["BoltzTraP2 interpolated the bands from 51 k-points that symmetry leaves distinct, and misses further points near the edges by about 6 meV.", "Each mass is that of one parabolic band with as many electrons and the same conductivity or Seebeck coefficient.", "The values without an axis are for grains of all orientations side by side.", "While one sign of carrier conducts, the coefficient depends on how the relaxation time changes with energy, and not on its length. The second set of values has scattering in proportion to the density of states, which in doped crystals missed measurements by more, nearly always falling short, and sometimes had the wrong sign.", "The highest power factor is sought among the dopings of 10¹⁷ to 10²¹ per cm³ that give the coefficient the carriers' own sign, and leave the Fermi level within 0.5 eV of the gap.", "Doping only moves the Fermi level in the static crystal's bands, which is crude at 10²¹ per cm³. Phonon drag and polarons are left out, and whether the crystal can be so doped or so heated isn't calculated.", "The remaining notes are on the crystal's structure and ground state.", "The gap of an oxide of Zn, Cd, In or tetravalent Sn in r²SCAN is often half the real one."], "caution": "Some of these results are doubtful; see the notes after them.", "structure": {"cell": {"a": 8.767, "c": 4.685}, "sites": [["Zn", "3e", 0.3701, 0, 0], ["Sn", "3f", 0.6986, 0, 0.5], ["Te", "1a", 0, 0, 0], ["Te", "2d", "1/3", "2/3", 0.4872], ["O", "6g", 0.0935, 0.2097, 0.2259], ["O", "6g", 0.1225, 0.5852, 0.2623], ["O", "6g", 0.2217, 0.4543, 0.7167]], "relaxed_in": "r²SCAN", "starting_structure": "a guess, made by putting other elements into another crystal's structure, and relaxing or resizing it with learned potentials"}, "values": {"net_doping_per_cm3": [1e+18, 1e+19, 1e+20, 1e+21], "seebeck_coefficient_microvolt_per_K": {"300 K": [-325, -144, -39, null], "600 K": [-414, -223, -76, null], "900 K": [-468, -274, -109, null]}, "seebeck_coefficient_with_scattering_by_density_of_states_microvolt_per_K": {"300 K": [-275, -107, -20, null], "600 K": [-364, -176, -43, null], "900 K": [-415, -223, -67, null]}, "seebeck_coefficient_by_axis_microvolt_per_K": {"a": {"300 K": [-325, -145, -38, null], "600 K": [-414, -223, -76, null], "900 K": [-469, -274, -110, null]}, "c": {"300 K": [-324, -144, -39, null], "600 K": [-414, -223, -76, null], "900 K": [-468, -274, -109, null]}}, "conductivity_over_relaxation_time_1e18_per_ohm_m_s": {"300 K": [0.1, 1.0, 9.0, null], "600 K": [0.099, 0.98, 8.8, null], "900 K": [0.095, 0.94, 8.7, null]}, "conductivity_over_relaxation_time_by_axis_1e18_per_ohm_m_s": {"a": {"300 K": [0.11, 1.1, 9.5, null], "600 K": [0.1, 1.0, 9.3, null], "900 K": [0.1, 0.99, 9.1, null]}, "c": {"300 K": [0.093, 0.91, 8.0, null], "600 K": [0.089, 0.88, 7.9, null], "900 K": [0.085, 0.84, 7.7, null]}}, "fermi_level_above_the_conduction_band_bottom_eV": {"300 K": [-0.03, 0.05, 0.27, null], "600 K": [-0.12, 0.02, 0.26, null], "900 K": [-0.23, -0.04, 0.25, null]}, "conductivity_mass_in_electron_masses": {"300 K": [0.27, 0.28, 0.31, null], "600 K": [0.28, 0.29, 0.32, null], "900 K": [0.3, 0.3, 0.33, null]}, "seebeck_mass_in_electron_masses": {"300 K": [0.27, 0.27, 0.28, null], "600 K": [0.27, 0.27, 0.28, null], "900 K": [0.27, 0.28, 0.29, null]}, "highest_power_factor_over_relaxation_time_1e10_W_per_m_K2_s": {"300 K": 2.1, "600 K": 5.8, "900 K": 11}, "doping_at_that_power_factor_per_cm3": {"300 K": 1e+19, "600 K": 3e+19, "900 K": 7e+19}, "seebeck_coefficient_at_that_power_factor_microvolt_per_K": {"300 K": -132, "600 K": -136, "900 K": -132}, "gap_of_these_bands_eV": 2.29}, "ground_state": {"method": "r²SCAN", "program": "dft", "energy_above_hull_meV_per_atom": 0, "magnetic_order": "none"}, "notes_on_the_results": {"notes": ["The bands have a gap of 2.29 eV, against a gap of 2.29 eV without spin–orbit coupling.", "Within 0.3 eV of their bottom, the conduction bands have minima at Γ (one valley).", "A null Seebeck coefficient at one doping is where the Fermi level would lie over 0.5 eV beyond the gap, which wasn't calculated."]}, "run_times": {"this_property": ["r²SCAN+SOC single point with band energies, 3 runs (27 atoms, 36 k-points): from 33 s (bands at 12 k-points) to 67 s (bands at 44 k-points) on 16 vCPUs, summing to 2.2 min.", "BoltzTraP2, band interpolation and Boltzmann transport (27 atoms, 38 bands, 51 irreducible k-points): 8 s on 4 vCPUs (AMD EPYC).", "BoltzTraP2, band interpolation and search for valleys (27 atoms, 38 bands, 51 irreducible k-points): 4 s on 4 vCPUs (AMD EPYC).", "Together these used 37 vCPU-minutes."]}}